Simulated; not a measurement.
{"formula": "Sr2CdO2Cl2", "space_group": "C2/m", "property": "band gap", "method": {"name": "HSE06, without phonons or spin–orbit coupling, but for the values that name the coupling", "program": "dft", "known_error": "In our tests on crystals other than halides to which it gave 4 to 6 eV, HSE06 missed 14 measured band gaps by 0.4 eV on average, nearly always too narrow, and 28 edges of absorption by as much, either way."}, "notes": ["HSE06's band edges were sought on its k-mesh, at points where the ground state's bands lie at or near their edges, and where its own levels pointed to a narrower gap. So a place that symmetry doesn't fix is usually taken from those bands, and is only rough.", "Coordinates of k are in the reciprocal axes of the conventional cell."], "values": {"band_gap_eV": 4.75, "gap_type": "indirect", "valence_top_at": "near k = (1.13, 0, −0.21)", "conduction_bottom_at": "Γ", "least_direct_gap_eV": 5.04, "least_direct_gap_at": "Γ", "band_gap_with_spin_orbit_eV": 4.74}, "structure": {"cell": {"a": 12.226, "b": 3.958, "c": 7.394, "beta": 121.86}, "sites": [["Sr", "4i", 0.1981, 0, 0.7539], ["Cd", "2a", 0, 0, 0], ["O", "4i", 0.183, 0, 0.0684], ["Cl", "4i", 0.4228, 0, 0.6385]], "relaxed_in": "r²SCAN", "starting_structure": "a calculated one, made by putting other elements into a structure from the Materials Project or the Crystallography Open Database and relaxing it with the learned potential PET-OMat"}, "ground_state": {"method": "r²SCAN", "program": "dft", "energy_above_hull_meV_per_atom": 25, "band_gap_eV": 3.85, "magnetic_order": "none"}, "notes_on_the_results": {"notes": ["The gap with spin–orbit coupling is HSE06's, less the 0.01 eV that the coupling takes from the gap in r²SCAN on this structure."]}, "run_times": {"this_property": ["HSE06 single point with band energies (7 atoms, 45 k-points, bands at 7 k-points): 6 s on 16 vCPUs (AMD EPYC).", "r²SCAN+SOC single point with band energies (7 atoms, 60 k-points, with a search for the band edges over many further k-points): 6 s on 16 vCPUs (AMD EPYC).", "Together these used 3.2 vCPU-minutes.", "Of these, the runs added for a study of the band edges with spin–orbit coupling (methods run: r²SCAN+SOC) used 96 vCPU-seconds.", "A calculation may also rest on runs that weren't added for it."]}}